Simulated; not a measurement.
{"formula": "Ca3P14", "space_group": "P2_1/c", "property": "relaxed structure and formation energy", "method": {"name": "r²SCAN", "program": "dft", "known_error": "On compounds other than oxides and halides in our tests, it missed measured formation enthalpies by 0.06 eV per atom and volumes by 1.6% on average. Its competing phases and elements may have used any of our builds. Put on one zero, their energies agreed within 0.13 meV per atom in nine of ten, but about one magnetic run in fifty ended in another state."}, "notes": ["The hull is built from a list of measured and predicted phases of these elements, in the same method. Most of those were relaxed by a learned potential and then loosely by DFT, which in a few left the potential's cell as it was.", "A label such as Ca1 counts that element's sites, in the structure's order.", "The formation energy is relative to fcc Ca and black P (measured enthalpies usually start from red P or else from white P, which lies higher).", "Our list of phases has no other structure of this formula, so none was compared.", "The gap in r²SCAN is typically 20 to 30% too narrow, by our tests."], "caution": "Some of these results are doubtful; see the notes after them.", "structure": {"cell": {"a": 6.24, "b": 12.8, "c": 11.751, "beta": 124.45}, "sites": [["Ca", "2a", 0, 0, 0], ["Ca", "4e", 0.3238, 0.1477, 0.4305], ["P", "4e", 0.0352, 0.6388, 0.8701], ["P", "4e", 0.1758, 0.5138, 0.1778], ["P", "4e", 0.2052, 0.2437, 0.1216], ["P", "4e", 0.2089, 0.078, 0.8466], ["P", "4e", 0.415, 0.6867, 0.7318], ["P", "4e", 0.4223, 0.6565, 0.5506], ["P", "4e", 0.4706, 0.5246, 0.808]], "relaxed_in": "r²SCAN", "before_relaxation": {"source": "a guess, made by putting other elements into another crystal's structure, and relaxing or resizing it with learned potentials", "space_group": "P2_1/c", "cell": {"a": 6.224, "b": 12.493, "c": 11.463, "beta": 122.21}, "sites": [["Ca", "2a", 0, 0, 0], ["Ca", "4e", 0.2298, 0.1575, 0.3923], ["P", "4e", 0.0032, 0.6446, 0.8609], ["P", "4e", 0.2195, 0.5055, 0.1786], ["P", "4e", 0.2259, 0.2289, 0.1285], ["P", "4e", 0.2475, 0.0791, 0.8559], ["P", "4e", 0.3931, 0.7033, 0.7319], ["P", "4e", 0.4019, 0.6694, 0.547], ["P", "4e", 0.4479, 0.5435, 0.8241]]}}, "values": {"formation_energy_eV_per_atom": -0.502, "energy_above_hull_meV_per_atom": 40, "cohesive_energy_eV_per_atom": 3.66, "band_gap_eV": 1.66, "gap_is_direct": false, "least_direct_gap_eV": 1.84, "density_g_per_cm3": 2.38, "volume_Å3_per_atom": 22.76, "magnetic_order": "none", "dimensions_of_bonding": 3, "is_polar": false, "nearest_neighbours_Å": {"P–P": 2.15, "Ca–P": 2.91}, "neighbours": {"Ca1": "10 P at 2.93 to 3.44 Å", "Ca2": "8 P at 2.91 to 3.49 Å [1 more P at 3.61 Å]", "P1 and P2": "3 P at 2.16 to 2.24 Å and 1 Ca at 3.13 to 3.30 Å", "P3 and P7": "2 P at 2.16 to 2.21 Å (99° apart) and 3 Ca at 3.02 to 3.49 Å", "P4": "3 P (1 at 2.15, 1 at 2.21 and 1 at 2.24 Å) and 1 Ca at 2.93 Å", "P5": "3 P (1 at 2.18, 1 at 2.19 and 1 at 2.21 Å)", "P6": "2 P at 2.15 and 2.19 Å (98° apart) and 2 Ca at 2.91 and 3.09 Å"}, "lowest_mixture_of_other_formulas": [{"formula": "CaP7", "space_group": "P2_1/c", "share_of_atoms": 0.588, "formation_energy_eV_per_atom": -0.395, "structure_is_by_analogy": true}, {"formula": "CaP3", "space_group": "P-1", "share_of_atoms": 0.412, "formation_energy_eV_per_atom": -0.753, "structure_is_from": "the Materials Project"}], "energy_above_that_mixture_meV_per_atom": 40}, "notes_on_the_results": {"notes": ["DFT reaches this structure both by itself and after a learned potential has taken the relaxation's first steps. No distortion of lower symmetry was looked for, except any that an order of spins or orbitals brings, so the crystal may be unstable against one.", "The crystal's relaxation moved far from the starting structure.", "Through its 10 P, Ca1 shares edges with 4 Ca, and corners with 4 Ca. Through its 8 P, Ca2 shares edges with 3 Ca, and corners with 4 Ca.", "No moments survive from a start with parallel spins.", "The band gap is indirect, from Γ to a point near k = (0.49, 0, −0.36). The least direct gap lies at a point near k = (0.48, 0.02, −0.37). Here k is in the reciprocal axes of the conventional cell."]}, "run_times": {"relaxation_and_ground_state": ["The learned potential PET-MAD, first guess at the structure, which DFT may not use (34 atoms): 41 s on 4 vCPUs (AMD EPYC).", "r²SCAN single point, 3 runs (34 atoms): from 8 s (12 k-points, spin-polarised) to 16 s (48 k-points) on 16 vCPUs (AMD EPYC), summing to 36 s.", "r²SCAN relaxation, 2 runs (34 atoms): 20 s (8 k-points, 11 steps) and 23 s (12 k-points, 9 steps) on 16 vCPUs (AMD EPYC).", "r²SCAN single point with band energies, 3 runs (34 atoms, 12 k-points): from 16 s (bands at 31 k-points) to 27 s (bands at 64 k-points) on 16 vCPUs (AMD EPYC), summing to 67 s.", "Together these used 42 vCPU-minutes."]}}